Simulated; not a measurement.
{"subject": "A step of wet etching: the Si–Ge bond of SiH₂(OH)–GeH₃, attacked in water by OH⁻, with 3 further water molecules", "context": "The cluster is a free molecule that stands for one site of SiGe, with no lattice to hold it. The etchant is met in TMAH, KOH and ammonia baths. Clusters and etchants are crossed systematically, so this needn't be a workable etch, and one step's rate isn't a film's etch rate.", "cluster_smiles": "O[SiH2:1][GeH3:2]", "etchant_smiles": "[OH-:3]", "numbered_atoms": "1 is the centre, 2 leaves it, and 3 or an atom like it attacks. Protons on N, O, S and halogens are free to move, so the names are of the starting forms.", "total_charge": -1, "method": {"search": "A learned potential (OrbMol-v2), with a correction for the solvent that we fitted to DFT, searched at random for the complexes, intermediates and saddles, with protons passing directly or by way of the other molecules. It kept only paths on which the named etchant breaks the named bond, though a water may bind the centre too, and which leave the cluster's other bonds whole. So an attack by another of the molecules, on another bond or on a capping group may be faster. Most of that search ran on a quicker network that we taught to copy the potential, which then refined the lowest. All structures are closed shells, so no path by way of radicals, or of the solid's own electrons and holes, was searched.", "structures_and_vibrations": "B3LYP-D4 in PySCF, in a C-PCM continuum of water with SMD's radii (but at least 2 Å for metals), then converged the lowest candidates, followed each saddle downhill to both its ends by relaxations in short steps, and gave the vibrations, by differences of its forces. Its basis is def2-SVP on H to F, and def2-TZVP on heavier atoms without the main groups' f functions, with diffuse functions on N, chalcogens and halogens. Every structure, vibration and energy here is from DFT or beyond. ", "energies": "Final energies are single points by PySCF, in the def2-TZVPD basis with density fitting, in SMD's continuum of water at 25 °C, with SMD18's radii for Br and I and at least 2 Å for each metal. Elements past Kr have def2's scalar-relativistic core potentials, and there is no other relativity, no spin–orbit coupling and no counterpoise correction. The second continuum is C-PCM, with 1.2 times the van der Waals radii (1.32 Å for H, and at least 2.4 Å for metals) and no surface tensions. The values in a vacuum are on the same structures. There most ions with two or more negative charges don't bind their last electrons, which only the basis holds in. CCSD(T) is a composite estimate of its basis limit in a vacuum, with ωB97M-V's solvation energy added: Hartree–Fock in quadruple zeta, MP2's correlation extrapolated from triple and quadruple zeta (both by PySCF), and Psi4's DLPNO-CCSD(T) less its local MP2 in triple zeta, with its normal cut-offs, but for a tight one on pairs and looser ones on triples. The bases are jun-cc-pV(n+d)Z for H, B to F and Al to Cl, cc-pwCVnZ for the d block, and aug-cc-pwCVnZ less its highest diffuse shell for the heavier p block, with core potentials from Cu on. The d block's outer cores and the heavier p block's d shells are correlated, and other cores are frozen. On 14 small reactions of ours, the local approximation was 0.014 eV (0.6% of their mean size) from canonical CCSD(T) on average, and at most 0.04 eV (3%), and bound every complex a little too weakly.", "charges_and_bond_orders": "Charges, Wiberg's bond orders (both in intrinsic atomic orbitals) and frontier levels are ωB97M-V's in SMD. Atoms are numbered by their lines in that point's own structure, and angles are in degrees.", "free_energies": "A free energy adds to each method's energy the zero-point and thermal terms of a rigid rotor and harmonic oscillator, with Grimme's free-rotor entropy for soft modes, at 1 mol/L. Each state is the lowest arrangement that was found for it, with no symmetry number or entropy of conformers, so values are for one bond. Changes of conformer and of hydrogen bonds, the moves of protons away from an intermediate's centre or within the reactants' and products' complexes, and a metal's uptake of water are all taken to be fast.", "barriers_and_rates": "The barrier is the largest rise in free energy along the path, from the separate reactants, their complex, or any intermediate that is reached before that rise's top. B3LYP-D4, with estimated thermal terms, judges which minima off the path are so reached. But where such a minimum seemed deep enough to raise the barrier, and its way in lay within about 30 kJ/mol of that top, ωB97M-V at 25 °C settles it for all methods. Every method's barrier is along the path that is lowest by ωB97M-V, which needn't be its own lowest. Rates are Eyring's, with no tunnelling or recrossing. The continuum is that of pure water at 25 °C at every temperature, which is a rough stand-in for a hot or concentrated bath, and its own entropy is counted in the energy. Bringing molecules together costs a gas's entropy here, so a barrier from the separate reactants probably grows too fast with temperature, by roughly 15 kJ/mol in 100 K, and these rates give no reliable activation energy."}, "known_errors": "These calculations missed their check against measurements, in every method. On 31 measured rates of molecules in water, ωB97M-V's barriers are 13 kJ/mol (17%) off on average, which is over a hundredfold in rate. It orders 49 of 53 clearly different pairs of molecules' rates rightly, but its differences are about as far off as the measured ones are large. Against 19 etch rates of Si, Ge and their compounds, each taken as one site's barrier, it's 27 kJ/mol (30%) off, and orders only 16 of 21 clear pairs rightly, so it doesn't predict selectivities. Its 22 activation energies are 30 kJ/mol (51%) too low on average. No molecule tested an oxidation, fluoride's attack on Si, or any bond of Si or Ge but Si–O, and nothing tested HfO₂, ZrO₂, a low-k film or any III–V compound but AlN. For bonds of Ge, ωB97M-V rightly makes SiGe slower than Si in TMAH, but with a barrier 40 kJ/mol (46%) too high. That of Ge in H₂O₂ is 57 (83%) too high, which wrongly makes it slower than Si there, though it really etches far faster. Water's own path also runs in such a bath, so a barrier above water's doesn't mean that this etchant slows the step. In our own tests, three new searches in place of the one, with an earlier and less thorough way of following them up, moved 102 barriers by 4 kJ/mol (6%) on average, 13 of them by over 10, and by at most 26. Converging and vibrating the structures again in a triple-zeta basis on every atom moved 21 smaller cases' barriers by 1.2 kJ/mol (1.4%) on average, and by at most 4. The forces leave out the grid's response. Adding it, on a finer grid, moved 34 structures' free energies by 0.3 kJ/mol on average (0.4% of a typical barrier), and by at most 3.", "separate_reactants": {"about": "The zero of every level is the cluster alone at 1 mol/L, and the etchant together with its waters at 1 mol/L, each in the continuum.", "cluster": {"centre": "Si2", "centre's_charge": 0.92, "centre's_neighbours": [{"atoms": "Si2–Ge3", "group": "GeH₃, which leaves", "length_ang": 2.392, "bond_order": 0.96, "charge": 0.18}, {"atoms": "Si2–O1", "group": "OH", "length_ang": 1.669, "bond_order": 0.75, "charge": -0.91, "hydrogen_bonds_accepted": 0, "angle_from_the_leaving_atom": 112}, {"atoms": "Si2–H5", "group": "H", "length_ang": 1.482, "bond_order": 0.93, "charge": -0.16, "angle_from_the_leaving_atom": 111}, {"atoms": "Si2–H6", "group": "H", "length_ang": 1.488, "bond_order": 0.9, "charge": -0.18, "angle_from_the_leaving_atom": 110}], "highest_filled_eV": -9.682, "lowest_empty_eV": 0.951}, "etchant_with_its_waters": {"molecules": "OH⁻ + 3 H₂O", "highest_filled_eV": -9.85}}, "mechanism": "associative: the centre takes a new group, and the bond breaks afterwards", "lowest_path_found": [{"point": "the reactants' complex", "molecules": "GeSiH₅O⁻ + 4 H₂O", "free_energy_at_25_C_kJ_per_mol": {"ωB97M-V": -15.6, "PBE0-D3(BJ)": -17.5, "r²SCAN-D4": -20.1, "LC-ωPBE-D3(BJ)": -11.6, "CCSD(T)": -19.0, "ωB97M-V in C-PCM": -19.2}, "energy_without_thermal_terms_by_ωB97M-V_kJ_per_mol": -74.2, "centre": "Si2", "centre's_charge": 0.91, "centre's_neighbours": [{"atoms": "Si2–Ge3", "group": "GeH₃, which leaves", "length_ang": 2.403, "bond_order": 0.92, "charge": 0.13}, {"atoms": "Si2–O1", "group": "O", "length_ang": 1.614, "bond_order": 0.9, "charge": -1.03, "hydrogen_bonds_accepted": 3, "angle_from_the_leaving_atom": 111}, {"atoms": "Si2–H9", "group": "H", "length_ang": 1.498, "bond_order": 0.88, "charge": -0.2, "angle_from_the_leaving_atom": 107}, {"atoms": "Si2–H10", "group": "H", "length_ang": 1.498, "bond_order": 0.88, "charge": -0.2, "angle_from_the_leaving_atom": 107}], "imaginary_modes_counted_as_real_per_cm": ["11i"]}, {"point": "saddle 1", "what": "Between the two ends of its descents, Si2–O7 forms.", "unstable_mode_per_cm": "54i", "that_mode_mostly_changes": ["Si2–O7"], "free_energy_at_25_C_kJ_per_mol": {"ωB97M-V": 43.5, "PBE0-D3(BJ)": 45.5, "r²SCAN-D4": 37.2, "LC-ωPBE-D3(BJ)": 50.7, "CCSD(T)": 49.9, "ωB97M-V in C-PCM": 35.6}, "energy_without_thermal_terms_by_ωB97M-V_kJ_per_mol": -28.1, "centre": "Si2", "centre's_charge": 0.92, "centre's_neighbours": [{"atoms": "Si2–Ge3", "group": "GeH₃, which leaves", "length_ang": 2.387, "bond_order": 0.94, "charge": 0.17}, {"atoms": "Si2–O1", "group": "OH", "length_ang": 1.659, "bond_order": 0.77, "charge": -0.93, "hydrogen_bonds_accepted": 0, "angle_from_the_leaving_atom": 116}, {"atoms": "Si2–O7", "group": "OH", "length_ang": 2.692, "bond_order": 0.1, "charge": -0.93, "hydrogen_bonds_accepted": 2, "angle_from_the_leaving_atom": 75}, {"atoms": "Si2–H9", "group": "H", "length_ang": 1.484, "bond_order": 0.89, "charge": -0.19, "angle_from_the_leaving_atom": 114}, {"atoms": "Si2–H10", "group": "H", "length_ang": 1.501, "bond_order": 0.87, "charge": -0.21, "angle_from_the_leaving_atom": 105}]}, {"point": "intermediate 1", "what": "an adduct", "molecules": "GeSiH₇O₂⁻ + 3 H₂O", "free_energy_at_25_C_kJ_per_mol": {"ωB97M-V": 3.8, "PBE0-D3(BJ)": 8.8, "r²SCAN-D4": 5.0, "LC-ωPBE-D3(BJ)": 17.6, "CCSD(T)": 3.8, "ωB97M-V in C-PCM": -5.1}, "energy_without_thermal_terms_by_ωB97M-V_kJ_per_mol": -65.8, "centre": "Si2", "centre's_charge": 1.09, "centre's_neighbours": [{"atoms": "Si2–Ge3", "group": "GeH₃, which leaves", "length_ang": 2.574, "bond_order": 0.7, "charge": -0.03}, {"atoms": "Si2–O1", "group": "OH", "length_ang": 1.709, "bond_order": 0.65, "charge": -0.88, "hydrogen_bonds_accepted": 1, "angle_from_the_leaving_atom": 87}, {"atoms": "Si2–O6", "group": "OH", "length_ang": 1.794, "bond_order": 0.5, "charge": -0.92, "hydrogen_bonds_accepted": 1, "angle_from_the_leaving_atom": 176}, {"atoms": "Si2–H9", "group": "H", "length_ang": 1.496, "bond_order": 0.84, "charge": -0.23, "angle_from_the_leaving_atom": 88}, {"atoms": "Si2–H10", "group": "H", "length_ang": 1.496, "bond_order": 0.85, "charge": -0.22, "angle_from_the_leaving_atom": 88}]}, {"point": "saddle 2", "what": "Between the two ends of its descents, Si2–Ge3 breaks.", "unstable_mode_per_cm": "61i", "that_mode_mostly_changes": ["Si2–Ge3"], "free_energy_at_25_C_kJ_per_mol": {"ωB97M-V": -0.8, "PBE0-D3(BJ)": 7.9, "r²SCAN-D4": 4.8, "LC-ωPBE-D3(BJ)": 20.7, "CCSD(T)": -1.0, "ωB97M-V in C-PCM": -7.9}, "energy_without_thermal_terms_by_ωB97M-V_kJ_per_mol": -62.3, "note": "By ωB97M-V, with the thermal terms, it lies under a neighbouring minimum, and so is no barrier from that side.", "centre": "Si2", "centre's_charge": 1.23, "centre's_neighbours": [{"atoms": "Si2–Ge3", "group": "GeH₃, which leaves", "length_ang": 2.936, "bond_order": 0.4, "charge": -0.26}, {"atoms": "Si2–O1", "group": "OH", "length_ang": 1.68, "bond_order": 0.69, "charge": -0.89, "hydrogen_bonds_accepted": 1, "angle_from_the_leaving_atom": 88}, {"atoms": "Si2–O4", "group": "OH", "length_ang": 1.726, "bond_order": 0.59, "charge": -0.86, "hydrogen_bonds_accepted": 2, "angle_from_the_leaving_atom": 175}, {"atoms": "Si2–H9", "group": "H", "length_ang": 1.477, "bond_order": 0.86, "charge": -0.2, "angle_from_the_leaving_atom": 80}, {"atoms": "Si2–H10", "group": "H", "length_ang": 1.475, "bond_order": 0.86, "charge": -0.2, "angle_from_the_leaving_atom": 80}]}, {"point": "intermediate 2", "what": "an intermediate with the bond broken and a new group on the centre", "molecules": "SiH₄O₂ + GeH₃⁻ + 3 H₂O", "free_energy_at_25_C_kJ_per_mol": {"ωB97M-V": -36.3, "PBE0-D3(BJ)": -28.0, "r²SCAN-D4": -33.9, "LC-ωPBE-D3(BJ)": -9.8, "CCSD(T)": -32.9, "ωB97M-V in C-PCM": -46.7}, "energy_without_thermal_terms_by_ωB97M-V_kJ_per_mol": -102.9, "centre": "Si2", "centre's_charge": 1.38, "centre's_neighbours": [{"atoms": "Si2–Ge3", "group": "GeH₃, which leaves", "length_ang": 4.485, "bond_order": 0, "charge": -0.38}, {"atoms": "Si2–O1", "group": "OH", "length_ang": 1.644, "bond_order": 0.78, "charge": -0.95, "hydrogen_bonds_accepted": 0, "angle_from_the_leaving_atom": 92}, {"atoms": "Si2–O6", "group": "OH", "length_ang": 1.646, "bond_order": 0.77, "charge": -0.94, "hydrogen_bonds_accepted": 0, "angle_from_the_leaving_atom": 86}, {"atoms": "Si2–H9", "group": "H", "length_ang": 1.478, "bond_order": 0.89, "charge": -0.2, "angle_from_the_leaving_atom": 151}, {"atoms": "Si2–H10", "group": "H", "length_ang": 1.484, "bond_order": 0.85, "charge": -0.23, "angle_from_the_leaving_atom": 39}]}, {"point": "saddle 3", "what": "Between the two ends of its descents, H8 moves from O1 to Ge3.", "unstable_mode_per_cm": "1389i", "that_mode_mostly_changes": ["O1–H8", "Ge3–H8"], "free_energy_at_25_C_kJ_per_mol": {"ωB97M-V": -17.8, "PBE0-D3(BJ)": -15.6, "r²SCAN-D4": -29.5, "LC-ωPBE-D3(BJ)": -1.1, "CCSD(T)": -14.4, "ωB97M-V in C-PCM": -28.3}, "energy_without_thermal_terms_by_ωB97M-V_kJ_per_mol": -71.8, "centre": "Si2", "centre's_charge": 1.35, "centre's_neighbours": [{"atoms": "Si2–Ge3", "group": "GeH₄, which leaves", "length_ang": 4.014, "bond_order": 0, "charge": -0.08}, {"atoms": "Si2–O1", "group": "O", "length_ang": 1.622, "bond_order": 0.86, "charge": -1.01, "hydrogen_bonds_accepted": 2, "angle_from_the_leaving_atom": 45}, {"atoms": "Si2–O4", "group": "OH", "length_ang": 1.658, "bond_order": 0.74, "charge": -0.96, "hydrogen_bonds_accepted": 0, "angle_from_the_leaving_atom": 101}, {"atoms": "Si2–H9", "group": "H", "length_ang": 1.493, "bond_order": 0.84, "charge": -0.24, "angle_from_the_leaving_atom": 73}, {"atoms": "Si2–H10", "group": "H", "length_ang": 1.486, "bond_order": 0.88, "charge": -0.21, "angle_from_the_leaving_atom": 152}], "other_changing_bonds": [{"atoms": "O1–H8", "length_ang": 1.292, "bond_order": 0.34}, {"atoms": "Ge3–H8", "length_ang": 1.808, "bond_order": 0.59}]}, {"point": "the products' complex", "molecules": "SiH₃O₂⁻ + GeH₄ + 3 H₂O", "free_energy_at_25_C_kJ_per_mol": {"ωB97M-V": -94.9, "PBE0-D3(BJ)": -78.2, "r²SCAN-D4": -92.3, "LC-ωPBE-D3(BJ)": -83.8, "CCSD(T)": -91.2, "ωB97M-V in C-PCM": -94.0}, "energy_without_thermal_terms_by_ωB97M-V_kJ_per_mol": -152.8, "centre": "Si2", "centre's_charge": 1.34, "centre's_neighbours": [{"atoms": "Si2–Ge3", "group": "GeH₄, which leaves", "length_ang": 4.343, "bond_order": 0, "charge": 0.38}, {"atoms": "Si2–O1", "group": "O", "length_ang": 1.599, "bond_order": 0.95, "charge": -1.09, "hydrogen_bonds_accepted": 2}, {"atoms": "Si2–O6", "group": "OH", "length_ang": 1.668, "bond_order": 0.71, "charge": -0.95, "hydrogen_bonds_accepted": 0}, {"atoms": "Si2–H9", "group": "H", "length_ang": 1.494, "bond_order": 0.85, "charge": -0.24}, {"atoms": "Si2–H10", "group": "H", "length_ang": 1.5, "bond_order": 0.83, "charge": -0.26}]}], "barrier": {"at_25_C_kJ_per_mol": {"ωB97M-V": 59.2, "PBE0-D3(BJ)": 63.0, "r²SCAN-D4": 57.3, "LC-ωPBE-D3(BJ)": 62.3, "CCSD(T)": 69.0, "ωB97M-V in C-PCM": 54.8}, "range_over_the_methods_kJ_per_mol": 14.2, "that_range_as_percent_of_ωB97M-V's_barrier": 24, "by_ωB97M-V_it_runs": "from the reactants' complex to saddle 1", "its_parts_by_ωB97M-V_kJ_per_mol": {"energy_in_a_vacuum": 32.9, "the_continuum": 13.2, "zero_point_energy": 0.4, "thermal_enthalpy": -6.7, "minus_T_times_entropy": 19.4}, "the_same_rise_by_the_structures'_B3LYP-D4_kJ_per_mol": 68.6}, "rates": [{"celsius": 25, "barrier_by_ωB97M-V_kJ_per_mol": 59.2, "log10_of_the_rate_per_second_with_1_mol_per_L_of_etchant": {"ωB97M-V": 2.4, "PBE0-D3(BJ)": 1.7, "r²SCAN-D4": 2.8, "LC-ωPBE-D3(BJ)": 1.9, "CCSD(T)": 0.7, "ωB97M-V in C-PCM": 3.2}, "log10_of_the_dilute_rate_constant_from_the_separate_reactants_by_ωB97M-V_L_per_mol_s": 5.2}, {"celsius": 80, "barrier_by_ωB97M-V_kJ_per_mol": 61.9, "log10_of_the_rate_per_second_with_1_mol_per_L_of_etchant": {"ωB97M-V": 3.7, "PBE0-D3(BJ)": 3.1, "r²SCAN-D4": 4.0, "LC-ωPBE-D3(BJ)": 3.2, "CCSD(T)": 2.3, "ωB97M-V in C-PCM": 4.4}}], "net_reaction": {"about": "That bond's reaction with the neutral reagent, between separate molecules in the continuum with no explicit water, each at 1 mol/L but for water, which is pure. Against eight measured equilibria, ωB97M-V's net reactions are 28 kJ/mol (109%) too favourable for the four in which HF replaces a borate's OH, and 6 (47%) off on average for the rest.", "smiles": "O + O[SiH2][GeH3] >> O[SiH2]O + [GeH4]", "free_energy_at_25_C_kJ_per_mol": {"ωB97M-V": -102.4, "PBE0-D3(BJ)": -85.8, "r²SCAN-D4": -98.0, "LC-ωPBE-D3(BJ)": -93.4, "CCSD(T)": -98.4, "ωB97M-V in C-PCM": -106.4}, "energy_without_thermal_terms_by_ωB97M-V_kJ_per_mol": -87.8}, "other_saddles_or_held_points": {"about": "These are the structures' own B3LYP-D4 energies, with no thermal terms, above the reactants' complex. None is on the paths above.", "list": [{"between": ["the reactants' complex", "intermediate 2"], "is_a_saddle": true, "energy_kJ_per_mol": 78.8, "changing_bonds_ang": ["Si–Ge 2.46", "Si–O 2.23", "O–H 1.38", "O–H 1.09"]}]}, "starts_in_the_search": 9048, "series": ["Si–GeH₃, with H or OH on the centre, in which what changes is the number of OH groups on the centre", "MH₂(OH)–M′H₃, in which what changes is the elements M and M′", "SiH₂(OH)–GeH₃ with each etchant"], "structures_ang": {"the separate cluster": ["O 0.333 -1.542 1.382", "Si -0.451 -0.952 0.032", "Ge 0.114 1.328 -0.421", "H 1.301 -1.498 1.406", "H -1.893 -1.094 0.346", "H -0.136 -1.789 -1.157", "H 1.632 1.480 -0.653", "H -0.284 2.247 0.753", "H -0.616 1.819 -1.689"], "the reactants' complex": ["O -0.632 -0.291 0.558", "Si 0.489 -1.017 1.464", "Ge 2.707 -0.353 0.819", "O -0.322 0.698 -3.112", "O -2.927 0.558 1.575", "O -1.413 -1.454 -1.674", "O 0.056 1.973 -0.634", "H -0.125 1.242 -2.317", "H 0.440 -2.511 1.363", "H 0.347 -0.706 2.922", "H 3.055 -0.795 -0.624", "H 2.884 1.186 0.851", "H 3.809 -0.942 1.736", "H -0.742 -0.102 -2.724", "H -2.849 1.522 1.605", "H -2.049 0.243 1.207", "H -1.142 -1.036 -0.799", "H -2.381 -1.462 -1.662", "H -0.193 1.127 -0.149", "H 0.986 2.121 -0.404"], "saddle 1": ["O 0.036 -1.874 0.527", "Si 1.522 -1.220 0.186", "Ge 1.768 -0.219 -1.967", "O -1.886 1.119 -1.198", "O -2.456 -0.658 0.868", "O -1.016 0.992 2.595", "O 0.143 1.087 0.333", "H -0.776 -1.320 0.602", "H 2.144 -0.434 1.279", "H 2.343 -2.476 0.131", "H 2.328 1.220 -1.907", "H 0.420 -0.156 -2.723", "H 2.734 -1.019 -2.884", "H -1.636 0.654 -2.010", "H -2.421 -0.062 0.083", "H -2.106 -0.095 1.598", "H -0.472 1.070 1.714", "H -0.470 0.457 3.189", "H 0.816 1.772 0.224", "H -1.014 1.162 -0.638"], "intermediate 1": ["O 0.123 1.248 -0.373", "Si -0.993 0.129 -1.024", "Ge 0.870 -0.599 -2.644", "O 2.410 0.152 0.665", "O 0.848 -1.172 2.620", "O -2.216 0.719 0.148", "O -1.506 0.340 2.715", "H -3.084 0.312 0.009", "H -1.053 -1.285 -0.542", "H -1.842 0.437 -2.217", "H 1.476 0.422 -3.680", "H 2.195 -1.246 -2.082", "H 0.389 -1.743 -3.618", "H 1.625 0.590 0.253", "H 0.034 -0.619 2.645", "H 1.422 -0.742 1.949", "H 2.714 -0.468 -0.016", "H -1.797 0.505 1.775", "H -1.355 1.221 3.089", "H -0.260 1.800 0.328"], "saddle 2": ["O 0.642 -1.271 0.991", "Si 0.638 0.347 0.536", "Ge 3.483 0.039 -0.115", "O -1.049 0.611 0.795", "O -2.815 -0.646 -0.923", "O -1.297 -2.938 -0.232", "O -2.244 2.932 -0.167", "H 1.527 -1.665 0.938", "H 1.228 1.309 1.490", "H 0.626 0.710 -0.893", "H 3.927 1.506 -0.554", "H 4.706 -0.233 0.872", "H 4.097 -0.719 -1.376", "H -1.384 0.431 1.688", "H -2.202 -0.142 -0.336", "H -2.615 -0.331 -1.817", "H -1.902 -2.237 -0.557", "H -0.593 -2.427 0.221", "H -2.956 2.609 -0.739", "H -1.821 2.114 0.181"], "intermediate 2": ["O 1.751 1.873 0.516", "Si 0.255 2.467 0.183", "Ge -1.742 -1.327 1.501", "O -1.117 -0.456 -1.657", "O 1.396 -1.579 -1.742", "O -0.287 2.101 -1.328", "O 1.918 -0.781 0.845", "H 1.940 -1.069 -2.361", "H 0.379 3.938 0.227", "H -0.714 1.961 1.188", "H -2.295 -2.680 2.154", "H -0.349 -1.381 2.305", "H -2.443 -0.366 2.571", "H -1.423 -0.760 -0.750", "H 1.838 0.889 0.668", "H 1.761 -1.112 -0.075", "H -0.630 1.184 -1.491", "H -1.844 -0.666 -2.265", "H 0.489 -1.199 -1.827", "H 1.114 -1.037 1.339"], "saddle 3": ["O -1.643 -0.286 0.649", "Si -1.423 -1.881 0.456", "Ge 0.671 1.062 2.207", "O -0.421 -2.267 -0.808", "O 1.093 1.466 -1.858", "O -1.592 1.370 -1.433", "O 1.931 -0.891 -0.764", "H -0.711 0.296 1.328", "H -0.849 -2.456 1.708", "H -2.697 -2.577 0.142", "H 1.068 2.540 1.845", "H 2.060 0.345 1.985", "H 0.656 1.145 3.778", "H 0.463 -1.813 -0.808", "H 1.255 1.519 -2.812", "H 0.105 1.448 -1.761", "H -1.662 0.719 -0.675", "H -2.070 0.956 -2.167", "H 2.104 -0.665 0.165", "H 1.664 -0.029 -1.176"], "the products' complex": ["O -0.192 -0.700 1.672", "Si -1.711 -0.445 1.238", "Ge 0.571 -0.539 -2.456", "O -0.193 2.735 -0.032", "O 1.546 1.211 1.395", "O -1.898 0.568 -0.073", "O 1.127 -2.789 0.775", "H 0.887 0.445 1.512", "H -2.413 -1.690 0.802", "H -2.503 0.144 2.367", "H 1.497 -1.015 -3.592", "H -0.189 -1.748 -1.885", "H -0.431 0.484 -3.018", "H -0.496 3.464 0.530", "H 0.607 -1.988 1.099", "H 2.211 0.877 0.774", "H -1.349 1.389 -0.073", "H 0.505 2.268 0.501", "H 1.417 0.113 -1.352", "H 1.006 -2.782 -0.186"]}, "run_times": ["search by a learned potential (OrbMol-v2) plus a model of solvation, 2 runs (11 to 20 atoms): 298 to 1,410 s each on 16 vCPUs (AMD EPYC).", "convergence of saddles, with the descents to their ends, by B3LYP-D4 in C-PCM water, in PySCF, 4 runs (20 atoms): 242 to 550 s each on 8 vCPUs (AMD EPYC, Intel Xeon).", "relaxation of the lowest candidates by B3LYP-D4 in C-PCM water, in PySCF, 4 runs (20 atoms): 230 to 526 s each on 8 vCPUs (AMD EPYC).", "vibrations by B3LYP-D4 in C-PCM water, in PySCF, 7 runs (20 atoms): 285 to 431 s each on 16 vCPUs (AMD EPYC).", "search by a learned potential (OrbMol-v2) plus a model of solvation, 4 runs (3 to 9 atoms): 10 to 135 s each on 4 vCPUs (AMD EPYC).", "relaxation of the lowest candidates by B3LYP-D4 in C-PCM water, in PySCF, 5 runs (3 to 11 atoms): 17 to 108 s each on 4 vCPUs (AMD EPYC).", "vibrations by B3LYP-D4 in C-PCM water, in PySCF, 5 runs (3 to 11 atoms): 7 to 129 s each on 4 vCPUs (AMD EPYC).", "def2-TZVPD single points in PySCF, in four functionals in SMD water, and in ωB97M-V also in C-PCM and a vacuum, 12 runs (3 to 20 atoms): 18 to 429 s each on 4 vCPUs (AMD EPYC, Intel Xeon)."]}